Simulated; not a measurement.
{"formula": "SiC", "crystal": "3C-SiC", "space_group": "F-43m", "property": "how much a point defect lowers the lattice thermal conductivity", "of": {"defect": "Fe between the atoms", "charge": 2, "unpaired_electrons": 0, "masses_amu": {"Fe": 55.8}, "1e20_per_cm3_as_percent_of_the_atoms": 0.1}, "series": ["Defects between the atoms in 3C-SiC, at a charge of +2, as scatterers of heat", "Fe between the atoms in 3C-SiC, at each charge, as a scatterer of heat", "Fe between the atoms in different crystals, at a charge of +2, as a scatterer of heat"], "method": {"programs": "VASP 6.6.1 for the forces, phono3py 4.13 for three-phonon scattering and the Boltzmann equation, FourPhonon 1.3 for four-phonon scattering, and our own scripts for the sum over the three lowest branches, isotope scattering (by Tamura's formula), relaxations, force constants and T-matrix", "steps": ["The defect's spin and starting structure were taken from a separate search of ours in VASP, among several structures.", "It was relaxed in r²SCAN in supercells of 64 and 216 sites, and from r²SCAN's structure in HSE06 and in PBEsol in 64, each at that method's own lattice constants, in a uniform background charge. Since one k-point can distort a defect in the small supercell, r²SCAN relaxed it there with 4 symmetric ones, and the force that one alone then leaves was taken out of the other two methods' relaxations. Its distances and stretching constants are given for the large supercell in r²SCAN, and for the small one in the other two.", "In each of those, force constants were calculated for the guest and its first neighbours, and for any far-moved or spin-bearing atoms and their neighbours, by moves of ±0.02 Å, with symmetry used for equivalent atoms. HSE06 and PBEsol take the change from the small supercell to the large one from r²SCAN. Further out, to about 8 Å, the change in the force constants comes from the defect's strain and the pure crystal's third-order constants.", "Each phonon's rate of scattering is the T-matrix's, which holds to all orders for one defect in an endless crystal (after Mingo and others, 2010). It's averaged over the defect's orientations, multiplied by the concentration, and added to the phonon's other rates. A rate that is given for a frequency is a weighted mean over the phonons within about 12% of it, each scaled to it as the fourth power (or within about 20% and as the square, for the pure crystal's). So near a sharp resonance it can be far from the rate at that very frequency. Mass and bonds interfere, so their separate parts don't add up to the whole. A resonance here is a frequency at which one scattering channel's phase shift rises through an odd multiple of π/2, where that channel scatters as strongly as it can. It may be sharp or very broad, and is counted only if the shift goes on by at least 0.1π before it falls back. The shifts are found with the crystal's spectrum smoothed over about 0.2% of its highest frequency, so a resonance that needs a sharper feature of that spectrum, such as a flat band's edge, isn't counted. In 200 tests on coarser grids of frequencies and wavevectors, 96% gave the same result within 3%. In the others the lowest resonance moved by up to 60%, or was found on only one grid.", "The pure crystal was relaxed in each method, at 0 K and with no thermal expansion. HSE06's was relaxed in r²SCAN with the hybrid's change in the forces and stress added, as found in a supercell of 64 atoms.", "Its harmonic force constants come from moving each atom by ±0.02 Å, in r²SCAN in a supercell of 216 atoms. HSE06's and PBEsol's are those, plus the method's own difference from r²SCAN in 64 atoms. Each supercell has one k-point, away from Γ, and a cutoff of 420 eV. The dipoles' long-range part has VASP's Born charges in PBEsol, and the electronic permittivity in r²SCAN from our DFT code. It's multiplied by 1.02 in HSE06 and 0.92 in PBEsol, as fitted to their distant force constants.", "Its third- and fourth-order constants were fitted to the forces in small, randomly shaken supercells, in r²SCAN and in PBEsol. HSE06 has no fit of its own. It takes r²SCAN's, with the third order multiplied by 1.02, the ratio of the two methods' cubic forces in one shaken supercell.", "The conductivity is the lattice's alone, with three-phonon, four-phonon and natural isotope scattering, and is a mean over directions unless one is named. Relaxation times were summed over a mesh of 29,791 wavevectors, except in the three lowest branches, which our own script summed over 6,000 distinct ones that crowd towards Γ. There the three- and four-phonon rates are interpolated, with the three-phonon ones near Γ calculated on meshes two and four times as fine. For longer waves than were calculated, both are taken to fall as the square of the frequency. What the full solution of the Boltzmann equation adds to the relaxation times' result was taken from a mesh of 9,261 wavevectors, and the tunnelling between branches was added."], "known_error": "This method missed our pass mark against measurements at 300 K. For 11 impurities that give few free carriers, r²SCAN's added thermal resistivity is typically off by a factor of 1.6, either way, where the mark was 1.5. The worst three are off by 2.5 to 3, and the conductivity itself typically by 22%. Of 21 pairs of their samples that differ clearly, 15 are in the right order. A twelfth impurity gave no result. No interstitial is in that check. It's much worse for dopants that give free carriers. For five in Si, 3C-SiC and GaN, the measured added resistivity is typically four times r²SCAN's, and can be far more, probably because the carriers' own scattering is left out. So these values aren't those of a crystal with that many free carriers. The change in the force constants is cut off beyond the nearest atoms, in every method alike. Against r²SCAN's own forces for a frozen sound wave, on ten dopants, that put the bonds' part of the scattering off by about 10% in the middle of the acoustic band, and by a typical factor of 1.5 (2.7 at worst) at the lowest frequencies tested, either way. Against published calculations of 12 defects, r²SCAN's added resistivity is within 40% for nine. For three shallow dopants it's about two to four times smaller than theirs, which we haven't explained."}, "results": {"r²SCAN": {"mean_conductivity_at_300_K_without_free_carriers_W_per_m_K": {"pure": 477, "1e17 per cm³": 476, "1e18 per cm³": 469, "1e19 per cm³": 410, "1e20 per cm³": 232, "1e21 per cm³": 81.9}, "defects_per_cm3_that_lower_it_by": {"a tenth": 6.6e+18, "half": 9.3e+19}, "with_1e20_defects_per_cm3": {"fall_at_300_K_percent": 51, "added_thermal_resistivity_at_300_K_m_K_per_kW": 2.2, "conductivity_at_300_K_with_part_of_the_scattering_W_per_m_K": {"the change of the bonds alone, as if the guest had no mass": 324}, "other_conductivities_W_per_m_K": {"at 200 K": {"pure": 921, "with_defects": 347}, "at 400 K": {"pure": 317, "with_defects": 178}, "at 600 K": {"pure": 190, "with_defects": 125}, "with boundaries that limit free paths to 20 nm, at 300 K": {"pure": 37.9, "with_defects": 28.8}, "with boundaries that limit free paths to 100 nm, at 300 K": {"pure": 115, "with_defects": 64.3}, "with boundaries that limit free paths to 1000 nm, at 300 K": {"pure": 282, "with_defects": 121}}, "below_which_half_of_the_heat_is_carried_by_relaxation_times_at_300_K": {"frequency_THz": {"pure": 5.7}, "free_path_nm": {"pure": 470}}, "mean_scattering_rates_of_phonons_at_300_K_per_ns": {"2 THz": {"by_the_defects": 0.31, "by_their_bonds_alone": 0.034, "in_the_pure_crystal": 1.9}, "3 THz": {"by_the_defects": 1.8, "by_their_bonds_alone": 0.19, "in_the_pure_crystal": 9.2}, "4 THz": {"by_the_defects": 6.5, "by_their_bonds_alone": 0.69, "in_the_pure_crystal": 8.1}, "6 THz": {"by_the_defects": 37, "by_their_bonds_alone": 5.1, "in_the_pure_crystal": 25}, "8 THz": {"by_the_defects": 100, "by_their_bonds_alone": 67, "in_the_pure_crystal": 28}, "12 THz": {"by_the_defects": 130, "by_their_bonds_alone": 120, "in_the_pure_crystal": 100}}}, "lowest_resonance": "none up to 13 THz, below which over 90% of the pure crystal's heat is carried", "the_guest's_neighbours": [{"to": "4 Si", "distance_Å": 2.09, "stretching_constant_eV_per_Å2": 14.3}, {"to": "6 C", "distance_Å": 2.16, "stretching_constant_eV_per_Å2": 4.8}], "principal_stiffnesses_against_moving_that_atom_alone_eV_per_Å2": {"Fe": [33.6, 33.6, 33.6]}}, "HSE06": {"mean_conductivity_at_300_K_without_free_carriers_W_per_m_K": {"pure": 517, "1e17 per cm³": 516, "1e18 per cm³": 508, "1e19 per cm³": 444, "1e20 per cm³": 246, "1e21 per cm³": 84.7}, "defects_per_cm3_that_lower_it_by": {"a tenth": 6.5e+18, "half": 8.8e+19}, "with_1e20_defects_per_cm3": {"fall_at_300_K_percent": 52, "added_thermal_resistivity_at_300_K_m_K_per_kW": 2.1, "conductivity_at_300_K_with_part_of_the_scattering_W_per_m_K": {"the change of the bonds alone, as if the guest had no mass": 346}, "other_conductivities_W_per_m_K": {"at 200 K": {"pure": 986, "with_defects": 362}, "at 400 K": {"pure": 344, "with_defects": 191}, "at 600 K": {"pure": 207, "with_defects": 135}, "with boundaries that limit free paths to 20 nm, at 300 K": {"pure": 39.1, "with_defects": 30.0}, "with boundaries that limit free paths to 100 nm, at 300 K": {"pure": 121, "with_defects": 68.3}, "with boundaries that limit free paths to 1000 nm, at 300 K": {"pure": 305, "with_defects": 130}}, "below_which_half_of_the_heat_is_carried_by_relaxation_times_at_300_K": {"frequency_THz": {"pure": 5.8}, "free_path_nm": {"pure": 510}}, "mean_scattering_rates_of_phonons_at_300_K_per_ns": {"2 THz": {"by_the_defects": 0.31, "by_their_bonds_alone": 0.035, "in_the_pure_crystal": 1.9}, "3 THz": {"by_the_defects": 1.8, "by_their_bonds_alone": 0.2, "in_the_pure_crystal": 8.5}, "4 THz": {"by_the_defects": 6.5, "by_their_bonds_alone": 0.72, "in_the_pure_crystal": 7.4}, "6 THz": {"by_the_defects": 36, "by_their_bonds_alone": 5.2, "in_the_pure_crystal": 22}, "8 THz": {"by_the_defects": 95, "by_their_bonds_alone": 65, "in_the_pure_crystal": 28}, "12 THz": {"by_the_defects": 120, "by_their_bonds_alone": 110, "in_the_pure_crystal": 91}}}, "lowest_resonance": "none up to 13 THz, below which over 90% of the pure crystal's heat is carried", "the_guest's_neighbours": [{"to": "4 Si", "distance_Å": 2.08, "stretching_constant_eV_per_Å2": 14.3}, {"to": "6 C", "distance_Å": 2.14, "stretching_constant_eV_per_Å2": 5.3}], "principal_stiffnesses_against_moving_that_atom_alone_eV_per_Å2": {"Fe": [34.4, 34.4, 34.4]}}, "PBEsol": {"mean_conductivity_at_300_K_without_free_carriers_W_per_m_K": {"pure": 463, "1e17 per cm³": 462, "1e18 per cm³": 455, "1e19 per cm³": 398, "1e20 per cm³": 221, "1e21 per cm³": 76.7}, "defects_per_cm3_that_lower_it_by": {"a tenth": 6.7e+18, "half": 8.9e+19}, "with_1e20_defects_per_cm3": {"fall_at_300_K_percent": 52, "added_thermal_resistivity_at_300_K_m_K_per_kW": 2.4, "conductivity_at_300_K_with_part_of_the_scattering_W_per_m_K": {"the change of the bonds alone, as if the guest had no mass": 309}, "other_conductivities_W_per_m_K": {"at 200 K": {"pure": 892, "with_defects": 329}, "at 400 K": {"pure": 306, "with_defects": 170}, "at 600 K": {"pure": 182, "with_defects": 120}, "with boundaries that limit free paths to 20 nm, at 300 K": {"pure": 37.5, "with_defects": 28.6}, "with boundaries that limit free paths to 100 nm, at 300 K": {"pure": 113, "with_defects": 64.0}, "with boundaries that limit free paths to 1000 nm, at 300 K": {"pure": 279, "with_defects": 120}}, "below_which_half_of_the_heat_is_carried_by_relaxation_times_at_300_K": {"frequency_THz": {"pure": 5.5}, "free_path_nm": {"pure": 510}}, "mean_scattering_rates_of_phonons_at_300_K_per_ns": {"2 THz": {"by_the_defects": 0.36, "by_their_bonds_alone": 0.039, "in_the_pure_crystal": 2.6}, "3 THz": {"by_the_defects": 2.1, "by_their_bonds_alone": 0.23, "in_the_pure_crystal": 8.7}, "4 THz": {"by_the_defects": 7.8, "by_their_bonds_alone": 0.84, "in_the_pure_crystal": 7.2}, "6 THz": {"by_the_defects": 41, "by_their_bonds_alone": 7.8, "in_the_pure_crystal": 25}, "8 THz": {"by_the_defects": 110, "by_their_bonds_alone": 85, "in_the_pure_crystal": 32}, "12 THz": {"by_the_defects": 130, "by_their_bonds_alone": 110, "in_the_pure_crystal": 100}}}, "lowest_resonance": "none up to 13 THz, below which over 90% of the pure crystal's heat is carried", "the_guest's_neighbours": [{"to": "4 Si", "distance_Å": 2.09, "stretching_constant_eV_per_Å2": 14.2}, {"to": "6 C", "distance_Å": 2.15, "stretching_constant_eV_per_Å2": 4.6}], "principal_stiffnesses_against_moving_that_atom_alone_eV_per_Å2": {"Fe": [32.5, 32.5, 32.5]}}}, "agreement": "At 300 K, 1e20 of these defects per cm³ lower the mean conductivity by 51% in r²SCAN, 52% in HSE06 and 52% in PBEsol. So the methods agree closely on the added resistivity, whose largest value is 1.11 times the smallest. None of them has a resonance in the range that was searched.", "structure": {"host": {"cell_in_Å": {"r²SCAN": {"a": 4.354}, "HSE06": {"a": 4.344}, "PBEsol": {"a": 4.358}}, "sites_in_r²SCAN": [["Si", "4a", 0.0, 0.0, 0.0], ["C", "4c", 0.25, 0.25, 0.25]], "starting_structure": "a measured one from the Crystallography Open Database"}, "the_guest's_place_in_r²SCAN_as_fractions_of_the_cell": [0.25, 0.25, 0.75], "nearby_atoms_in_r²SCAN_in_Å_from_the_guest_with_x_along_a_and_y_in_the_plane_of_a_and_b": [["Fe", 0.0, 0.0, 0.0], ["Si", -1.21, -1.21, 1.21], ["Si", 1.21, 1.21, 1.21], ["Si", -1.21, 1.21, -1.21], ["Si", 1.21, -1.21, -1.21], ["C", 0.0, 0.0, 2.16], ["C", -2.16, 0.0, 0.0], ["C", 0.0, 2.16, 0.0], ["C", 0.0, -2.16, 0.0], ["C", 2.16, 0.0, 0.0], ["C", 0.0, 0.0, -2.16]]}, "notes": {"on all the methods": ["These values are for this defect alone, spread at random, with no clusters or precipitates. The higher concentrations may be far more than the crystal can dissolve.", "A charged defect comes with free carriers or with other defects that balance its charge, and their own scattering is left out, as is any heat that carriers conduct. For a shallow dopant, the free carriers can scatter more than the dopant does.", "The charge's pull on the ions is included only within the supercell. In 16 tests in r²SCAN, carrying it on to 11 Å by Coulomb's law typically raised the added resistivity by about 10% (from −4 to +21%), so it's probably a little low here, unless other charges screen that pull. The rates at the lowest frequencies typically rose by half, and at most nearly threefold, while some others fell. In 56 more tests it moved the lowest resonance by over 10% in about a tenth, and at most by a factor of two.", "Spin–orbit coupling is left out.", "In r²SCAN, the added resistivity at 1e20 per cm³ changes by 4.9% without the finest mesh of wavevectors, by relaxation times.", "The pure crystal's own force constants and scattering rates were calculated once beforehand, in 93 core-hours, which the runs below leave out.", "VASP prints its BRMIX warning once in a charged cell's first, rough run, since that starts from neutral atoms' density. That one is harmless."]}, "run_times": ["r²SCAN relaxation in VASP, 2 runs (65 to 217 atoms): 322 to 590 s each on 32 vCPUs (AMD EPYC).", "r²SCAN relaxation in VASP (65 atoms): 44 s on 16 vCPUs (AMD EPYC).", "r²SCAN force constants in VASP (65 atoms): 389 s on 16 vCPUs (AMD EPYC).", "the change in the force constants, and the supercell's stability, 4 runs: 2 s each on 4 vCPUs (AMD EPYC, Intel Xeon).", "r²SCAN force constants in VASP, 3 runs (217 atoms): 763 to 864 s each on 32 vCPUs (Intel Xeon).", "the T-matrix, and the Boltzmann equation in phono3py, 3 runs: 284 to 290 s each on 16 vCPUs (Intel Xeon).", "the scattering's phase shifts, for any resonances, 3 runs: 66 to 87 s each on 16 vCPUs (AMD EPYC, Intel Xeon).", "HSE06 relaxation in VASP (65 atoms): 257 s on 16 vCPUs (AMD EPYC).", "HSE06 force constants in VASP (65 atoms): 1,081 s on 16 vCPUs (AMD EPYC).", "PBEsol relaxation in VASP (65 atoms): 61 s on 16 vCPUs (AMD EPYC).", "PBEsol force constants in VASP (65 atoms): 157 s on 16 vCPUs (AMD EPYC)."]}